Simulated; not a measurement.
{"formula": "Sm(SeO3)Cl", "space_group": "Pnma", "property": "surface energy and band edges", "of": {"face": "(0 0 1)", "termination": "OCl, with Se at 0.48 Å beneath it as cut"}, "method": {"name": "r²SCAN on a slab, with HSE06 for the band edges that are marked so", "program": "our DFT code", "known_error": "In our tests on ten faces, ionisation energies were on average 0.4 eV off in HSE06 and 0.8 in r²SCAN, and up to 1.1 and 1.7 too low (MgO), and seven faces' affinities 0.3 and 0.4 eV off on average, and up to 0.9 and 1.2; the surface energy is untested."}, "notes": ["The band edges are the crystal's own, and leave out the face's states in the gap.", "The cut breaks 3.8 Se–O (1.67 Å) and 3.8 Sm–Cl (2.79 Å) bonds per nm², for the two new faces together.", "The band edges leave out the 4f levels of Sm, which may really lie in the gap and set the ionisation energy or the affinity.", "The slab is bare and stoichiometric. A learned potential (PET-OMat) chose its cut and starting positions, from which r²SCAN relaxed it, with its middle held. A reconstruction may have been missed.", "The remaining notes are on the crystal's structure and ground state.", "Sm is calculated as trivalent, with its 4f electrons held in the core, so their moment and levels are left out. Its PAW file is pslibrary's, regenerated with an added f projector that was set by agreement with VASP.", "Sm's empty 4f level may really lie below the conduction band, and narrow the gap.", "The gap in r²SCAN is usually too narrow, unless a real 4f level lies inside it."], "caution": "Some of these results are doubtful; see the notes after them.", "values": {"surface_energy_J_per_m2": 0.71, "ionisation_energy_eV": 7.65, "electron_affinity_eV": 2.62, "ionisation_energy_hse06_eV": 8.24, "electron_affinity_hse06_eV": 2.2, "gap_at_face_eV": 4.3, "filled_surface_states_above_valence_top_eV": 0.72, "tensile_surface_stress_averaged_over_directions_N_per_m": 0.8, "outer_atoms_move_out_from_slab_middle_A": {"Cl": 0.3, "O": -0.72}}, "structure": {"cell": {"a": 7.38, "b": 7.104, "c": 8.974}, "sites": [["Sm", "4c", 0.1087, 0.25, 0.0382], ["Se", "4c", 0.213, 0.25, 0.6308], ["Cl", "4c", 0.4438, 0.25, 0.1823], ["O", "4c", 0.2519, 0.25, 0.8145], ["O", "8d", 0.143, 0.5754, 0.0688]], "relaxed_in": "r²SCAN", "starting_structure": "a calculated one from the Materials Project", "slab": {"atoms": 72, "thickness_A": 26.9, "surface_cell": {"a": 7.1, "b": 7.38, "gamma": 90.0}}}, "ground_state": {"method": "r²SCAN", "program": "our DFT code", "energy_above_hull_meV_per_atom": 0, "magnetic_order_without_4f_moments": "none"}, "notes_on_the_results": {"notes": ["Relaxing forms new Se–O bonds of 1.61 Å in place of severed ones.", "It moves O atoms by up to 2.4 Å, so the values are of a face that has rearranged, and may no longer end as it was cut."]}, "run_times": {"this_property": ["The learned potential PET-OMat, first guess at the structure, which DFT may not use (24 atoms): 13 s on 4 vCPUs (AMD EPYC).", "The learned potential PET-OMat, screening and relaxations of candidate slabs, 3 runs (at most 128 atoms): from 3.3 min (1 face) to 12 min (13 faces) on 16 vCPUs (AMD EPYC), summing to 19 min.", "Our DFT code, r²SCAN relaxation in a fixed cell, 6 runs (cell with vacuum): from 29 s (48 atoms, 6 k-points, 6 steps) to 60 s (72 atoms, 6 k-points, 7 steps) on 16 vCPUs (AMD EPYC), summing to 4.5 min.", "Our DFT code, r²SCAN single point, 7 runs (cell with vacuum): from 9 s (48 atoms, 9 k-points) to 34 s (72 atoms, 6 k-points) on 16 vCPUs (AMD EPYC), summing to 2.5 min.", "Our DFT code, r²SCAN single point, 5 runs: from 15 s (24 atoms, 3×3×3 k-mesh) to 34 s (48 atoms, 4 k-points, cell with vacuum) on 4 vCPUs (AMD EPYC), summing to 2.0 min.", "Our DFT code, r²SCAN single point with band energies, 3 runs (72 atoms, cell with vacuum): from 39 s to 67 s (both of those: 9 k-points, bands at 16 k-points) on 16 vCPUs (AMD EPYC), summing to 2.4 min.", "Our DFT code, r²SCAN single point with band energies (24 atoms, 3×3×3 k-mesh, bands at 1 k-point): 14 s on 4 vCPUs (AMD EPYC).", "Our DFT code, HSE06 single point with band energies (24 atoms, 3×3×3 k-mesh, bands at 3 k-points): 3.6 min on 16 vCPUs (AMD EPYC).", "Our DFT code, HSE06 single point, 3 runs (48 atoms, 4 k-points, cell with vacuum): 18 to 82 min each on 16 vCPUs (AMD EPYC), summing to 2.0 h.", "Together these used 41 vCPU-hours.", "These runs were for 3 cuts of its faces together."]}}